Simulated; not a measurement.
{"formula": "Ca2RhN2", "space_group": "I4/mmm", "property": "relaxed structure and formation energy", "method": {"name": "r²SCAN", "program": "dft", "known_error": "On compounds other than oxides and halides in our tests, it missed measured formation enthalpies by 0.06 eV per atom and volumes by 1.6% on average. Its competing phases and elements may have used one too. Put on one zero, their energies agreed within 0.13 meV per atom in nine of ten, but about one magnetic run in fifty ended in another state."}, "notes": ["A learned potential took the relaxation's first steps, and DFT finished it. No distortion of lower symmetry was looked for, except any that an order of spins or orbitals brings, so the crystal may be unstable against one.", "The hull is built from a list of measured and predicted phases of these elements, in the same method. Most of those were relaxed by a learned potential and then loosely by DFT, which in a few left the potential's cell as it was.", "In our tests the cohesive energies of 22 transition metals missed by 0.4 eV per atom on average, and a compound carries its elements' errors in proportion.", "The states at the Fermi level are averaged over about 0.1 eV.", "The formation energy is relative to fcc Ca, fcc Rh and N₂ molecules.", "Our list of phases has no other structure of this formula, so none was compared.", "The calculation leaves out spin–orbit coupling, which is strong on Rh, and can change or remove the moments, and with them the order and any gap.", "r²SCAN can give a metal moments that are too large, or that the real one lacks, and can choose the wrong order."], "caution": "Some of these results are doubtful; see the notes after them.", "structure": {"cell": {"a": 3.581, "c": 12.352}, "sites": [["Ca", "4e", 0, 0, 0.3491], ["Rh", "2a", 0, 0, 0], ["N", "4e", 0, 0, 0.1507]], "relaxed_in": "r²SCAN", "before_relaxation": {"source": "a calculated one, made by putting other elements into a structure from the Materials Project or the Crystallography Open Database and relaxing it with the learned potential PET-OMat", "space_group": "I4/mmm", "cell": {"a": 3.586, "c": 12.412}, "sites": [["Ca", "4e", 0, 0, 0.3487], ["Rh", "2a", 0, 0, 0], ["N", "4e", 0, 0, 0.1514]]}}, "values": {"formation_energy_eV_per_atom": -0.719, "energy_above_hull_meV_per_atom": 55, "cohesive_energy_eV_per_atom": 4.56, "band_gap_eV": 0.0, "states_at_fermi_level_per_eV_per_atom": 0.56, "unenhanced_sommerfeld_coefficient_mJ_per_K2_per_mol_of_atoms": 1.31, "density_g_per_cm3": 4.43, "volume_Å3_per_atom": 15.83, "magnetic_order": "antiferromagnetic", "kind_of_order_is_decided_in_this_method": true, "net_moment_μB_per_formula_unit": 0.0, "dimensions_of_bonding": 3, "is_polar": false, "nearest_neighbours_Å": {"Rh–N": 1.86, "Ca–N": 2.45}, "neighbours": {"Ca": "5 N (1 at 2.45 and 4 at 2.53 Å) [CaN₅ square pyramid]", "Rh": "2 N at 1.86 Å (180° apart)", "N": "1 Rh at 1.86 Å and 5 Ca (1 at 2.45 and 4 at 2.53 Å)"}, "shortest_distances_of_other_pairs_Å": {"Ca–Rh": 3.14, "Ca–Ca": 3.52, "Rh–Rh": 3.58}, "lowest_mixture_of_other_formulas": [{"formula": "CaRhN", "space_group": "P4_2/mmc", "share_of_atoms": 0.6, "formation_energy_eV_per_atom": -0.718, "structure_is_from": "Alexandria"}, {"formula": "CaN", "space_group": "C2/m", "share_of_atoms": 0.4, "formation_energy_eV_per_atom": -0.856, "structure_is_by_analogy": true}], "energy_above_that_mixture_meV_per_atom": 55}, "notes_on_the_results": {"notes": ["Through its 5 N, Ca shares edges with 8 Ca, and corners with 4 Ca (Ca–N–Ca 180°). That count leaves out Rh.", "The relaxed crystal is itself among the listed phases, one built by analogy with a form of Ca₂CoN₂.", "The Rh ions lie on a symmetry axis and, by a rough count from the net moment, may have their d level partly filled. Uniform strains that split it led to no clearly lower state, but no run started from a Jahn–Teller distortion that alternates from ion to ion. So r²SCAN could have missed a gap that needs such a distortion, or an order of the orbitals or charges."]}, "run_times": {"relaxation_and_ground_state": ["The learned potential PET-MAD, first guess at the structure, which DFT may not use (5 atoms): 15 s on 4 vCPUs (Intel Xeon).", "r²SCAN single point, 15 runs: from 7 s (5 atoms, 147 k-points, spin-polarised) to 19 s (10 atoms, 288 k-points, spin-polarised, light settings) on 4 vCPUs (AMD EPYC), summing to 2.7 min.", "r²SCAN single point, 4 runs (10 atoms, spin-polarised): from 9 s (560 k-points) to 15 s (128 k-points, light settings) on 16 vCPUs (AMD EPYC), summing to 45 s.", "r²SCAN relaxation (5 atoms, 512 k-points, spin-polarised, 5 steps): 15 s on 4 vCPUs (AMD EPYC).", "r²SCAN relaxation, 7 runs (spin-polarised): from 7 s (5 atoms, 480 k-points, 6 steps) to 39 s (10 atoms, 256 k-points, 8 steps) on 16 vCPUs (AMD EPYC), summing to 2.1 min.", "r²SCAN single point with band energies (10 atoms, 600 k-points, bands at 149 k-points, spin-polarised): 24 s on 16 vCPUs (AMD EPYC).", "Together these used 65 vCPU-minutes."]}}